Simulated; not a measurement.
{"formula": "NaBi", "space_group": "P4/mmm", "property": "phonon-limited electrical resistivity", "method": {"name": "An attempt at harmonic phonons and their coupling to the electrons by linear response in r²SCAN, without spin–orbit coupling", "program": "dft", "known_error": "In our tests, several metals that have been made had an imaginary phonon in PBEsol, and of the 48 that didn't, three had one in r²SCAN."}, "notes": ["The second relaxation and the linear response have no dispersion forces."], "caution": "The crystal's structure or ground state is in some doubt; see the notes after the results.", "values": {"resistivity_300K_microohm_cm": null}, "structure": {"cell": {"a": 3.388, "c": 4.833}, "sites": [["Na", "1a", 0, 0, 0], ["Bi", "1d", 0.5, 0.5, 0.5]], "relaxed_in": "r²SCAN+rVV10", "starting_structure": "a calculated one from the Materials Project"}, "ground_state": {"method": "r²SCAN+rVV10", "program": "dft", "energy_above_hull_meV_per_atom": 0, "magnetic_order": "none"}, "notes_on_the_results": {"notes": ["No value is given. In r²SCAN it has an imaginary harmonic phonon, of 3.5i meV at q = (0.5, 0.25, 0.25) in the reciprocal axes of the cell that is given. The crystal may distort, or be held by its atoms' own motion, or the functional may be wrong. A mode this small can also come from too few k-points. In that phonon, Bi has 85% of the atoms' mean square displacement and Na 15%. That displacement is 88% in the plane of a and b and 12% along c. Of the mean square motion between Bi and its nearest neighbours (Na and Bi), 43% is along the bonds and the rest across them. For the linear response, the crystal was first relaxed again in r²SCAN, where its volume is 1.8% larger. Spin–orbit coupling is left out, which may matter with Bi.", "The remaining notes are on the crystal's structure and ground state.", "Learned potentials relaxed some other structures of this formula and put them higher, and DFT didn't calculate them, so one may still be lower."]}, "run_times": {"this_property": ["r²SCAN single point (2 atoms, 150 k-points): 4 s on 4 vCPUs (Intel Xeon).", "r²SCAN relaxation, 2 runs (2 atoms): 23 s (3,600 k-points, 4 steps) and 28 s (1,694 k-points, 5 steps) on 4 vCPUs (Intel Xeon).", "r²SCAN DFPT electron–phonon coupling with its ground state, Boltzmann resistivity and Eliashberg equations, stopped early after an imaginary phonon (2 atoms, 864 k-points, 32-point q-mesh): 56 s on 16 vCPUs (Intel Xeon).", "Together these used 19 vCPU-minutes."]}}